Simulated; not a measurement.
{"formula": "La3Cu3Sb4", "space_group": "I-43d", "property": "core-level shift in X-ray photoemission", "of": {"line": "Cu 2p", "reference": "copper, in space group 225"}, "method": {"name": "r²SCAN without spin–orbit coupling, with a core electron taken out of one atom in a supercell of 40 atoms, and the valence electrons relaxed (ΔSCF). Our own script subtracts the reference crystal's result", "program": "VASP 6.6.1, with our DFT code and pydefect 0.10.1 for a charged supercell's images", "known_error": "In our tests on 31 lines of mostly covalent crystals with a gap and no oxygen or halogen, it missed the measured shifts by 0.3 eV on average, usually too high, and by about 0.9 in diamond, AlN and ZnS, while in ionic oxides most shifts were about 1 eV too high."}, "notes": ["The hole leaves the supercell charged. The screening part includes a correction of +0.10 eV for its periodic images, with the electrons' permittivity of 21.7 that our DFT code gives in r²SCAN.", "Counted from the valence band's top, as the known error's measurements of such crystals are too, a shift tells as much of that top as of the atom's charge. Counted from the Fermi level, as most spectra are, the line would lie higher by up to that top's real distance from the conduction band. The top is r²SCAN's, whose error differs between kinds of state, so a small shift between two crystals with unlike tops may be the functional's.", "If the valence band's top is mainly of the p states of Sb, spin–orbit coupling would raise it, and the shift with it, by tenths of an eV.", "A positive shift is a higher binding energy than the reference's. The initial-state part is from the level's depth in the ground state, and the screening part is positive where the hole is screened less well than in the reference. Satellites, vibrations and surfaces are left out.", "The level's depth is from the crystal's own cell, and the screening part from two runs of the supercell with the same settings, with the hole and without. There the hole's atom is a species of its own, and the others may have softer PAW files.", "The reference was calculated at its measured structure."], "caution": "The crystal's structure or ground state is in some doubt; see the notes after the results.", "structure": {"cell": {"a": 9.888}, "sites": [["La", "12a", 0.375, 0, 0.25], ["Cu", "12b", 0.875, 0, 0.25], ["Sb", "16c", 0.0779, 0.0779, 0.0779]], "relaxed_in": "r²SCAN", "starting_structure": "a calculated one from the Materials Project"}, "values": {"binding_energy_from_the_valence_band_top_eV": 933.23, "binding_energy_shift_eV": 0.53, "initial_state_part_eV": 0.18, "screening_part_eV": 0.35, "counted_from": "the valence band's top", "reference_counted_from": "the Fermi level"}, "ground_state": {"method": "r²SCAN", "program": "our DFT code", "energy_above_hull_meV_per_atom": 0, "magnetic_order": "none"}, "notes_on_the_results": {"notes": ["The remaining notes are on the crystal's structure and ground state.", "The ground state's band edges weren't searched for again with spin–orbit coupling, so its gap with that may be too wide.", "In r²SCAN, a gap as narrow as this crystal's is often half the real one, or less."]}, "run_times": {"this_property": ["Our DFT code, r²SCAN DFPT permittivity and Born charges with their ground state (20 atoms, 4×4×4 k-mesh, 5×5×5 k-mesh for the density and further k-points of its own for the field's response): 81 s on 16 vCPUs (AMD EPYC).", "pydefect, image-charge correction: 2 s on 4 vCPUs (AMD EPYC).", "Its runs, timed or not, include those on its reference."]}}